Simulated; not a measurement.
{"formula": "Cu2MgSiTeSe3", "space_group": "Cm", "property": "Seebeck coefficient against doping and temperature", "of": {"carriers": "electrons"}, "method": {"name": "Boltzmann equation at a constant relaxation time, on r²SCAN's bands with spin–orbit coupling", "program": "The DFT code and BoltzTraP2 26.3.1", "known_error": "In our only tests with gaps over 1 eV in r²SCAN, on three oxides and TiCoSb, whose gaps reach 2.2 eV, it fell short of all 14 measured coefficients, typically by a third."}, "notes": ["BoltzTraP2 interpolated the bands from 327 k-points that symmetry leaves distinct, and misses further points near the edges by about 2 meV.", "Each mass is that of one parabolic band with as many electrons and the same conductivity or Seebeck coefficient.", "The values without an axis are for grains of all orientations side by side. In so low a symmetry the axes are the conductivity's principal ones, which are found anew at each doping and temperature.", "While one sign of carrier conducts, the coefficient depends on how the relaxation time changes with energy, and not on its length. The second set of values has scattering in proportion to the density of states, which in doped crystals missed measurements by more, nearly always falling short, and sometimes had the wrong sign.", "Doping only moves the Fermi level in the static crystal's bands, which is crude at 10²¹ per cm³. Phonon drag and polarons are left out, and whether the crystal can be so doped or so heated isn't calculated.", "The remaining notes are on the crystal's structure and ground state.", "r²SCAN puts Cu's and Ag's filled d levels too high, so such a compound's gap is typically 0.6 to 1.1 eV too narrow, and can close."], "caution": "Some of these results are doubtful; see the notes after them.", "structure": {"cell": {"a": 8.221, "b": 8.182, "c": 6.846, "beta": 125.95}, "sites": [["Cu", "4b", 0, 0.2374, 0], ["Mg", "2a", 0.4959, 0, 0.4671], ["Si", "2a", 0.9797, 0, 0.4823], ["Te", "2a", 0.3571, 0, 0.7535], ["Se", "2a", 0.885, 0, 0.7397], ["Se", "4b", 0.3611, 0.2746, 0.2292]], "relaxed_in": "r²SCAN", "starting_structure": "a calculated one from the Open Quantum Materials Database"}, "values": {"net_doping_per_cm3": [1e+18, 1e+19, 1e+20, 1e+21], "seebeck_coefficient_microvolt_per_K": {"300 K": [-268, -105, -51, null], "600 K": [-371, -192, -100, null], "900 K": [-461, -277, -153, null]}, "seebeck_coefficient_with_scattering_by_density_of_states_microvolt_per_K": {"300 K": [-214, -61, 21, null], "600 K": [-299, -116, 15, null], "900 K": [-360, -170, -16, null]}, "seebeck_coefficient_by_axis_microvolt_per_K": {"best conducting": {"300 K": [-268, -105, -58, null], "600 K": [-368, -201, -114, null], "900 K": [-477, -294, -172, null]}, "second": {"300 K": [-270, -108, -45, null], "600 K": [-379, -188, -88, null], "900 K": [-450, -264, -134, null]}, "third": {"300 K": [-265, -101, -48, null], "600 K": [-365, -185, -95, null], "900 K": [-454, -269, -146, null]}}, "conductivity_over_relaxation_time_1e18_per_ohm_m_s": {"300 K": [0.15, 1.4, 8.9, null], "600 K": [0.13, 1.2, 8.1, null], "900 K": [0.1, 0.98, 7.0, null]}, "conductivity_over_relaxation_time_by_axis_1e18_per_ohm_m_s": {"best conducting": {"300 K": [0.16, 1.5, 11, null], "600 K": [0.14, 1.3, 9.9, null], "900 K": [0.12, 1.1, 8.7, null]}, "second": {"300 K": [0.16, 1.5, 9.0, null], "600 K": [0.14, 1.3, 8.1, null], "900 K": [0.11, 1.0, 6.7, null]}, "third": {"300 K": [0.14, 1.2, 7.0, null], "600 K": [0.12, 1.1, 6.5, null], "900 K": [0.088, 0.82, 5.6, null]}}, "undoped_seebeck_coefficient_microvolt_per_K": {"600 K": -594, "900 K": -389}, "undoped_seebeck_coefficient_with_scattering_by_density_of_states_microvolt_per_K": {"600 K": -898, "900 K": -589}, "undoped_seebeck_coefficient_by_axis_microvolt_per_K": {"best conducting": {"600 K": -368, "900 K": -258}, "second": {"600 K": -700, "900 K": -464}, "third": {"600 K": -805, "900 K": -508}}, "undoped_conductivity_over_relaxation_time_1e18_per_ohm_m_s": {"600 K": 0.00011, "900 K": 0.0075}, "undoped_conductivity_over_relaxation_time_by_axis_1e18_per_ohm_m_s": {"best conducting": {"600 K": 0.00013, "900 K": 0.0093}, "second": {"600 K": 0.00011, "900 K": 0.0073}, "third": {"600 K": 8.6e-05, "900 K": 0.0058}}, "undoped_carriers_of_each_sign_per_cm3": {"600 K": 680000000000000.0, "900 K": 5.8e+16}, "fermi_level_above_the_conduction_band_bottom_eV": {"300 K": [-0.01, 0.09, 0.3, null], "600 K": [-0.09, 0.05, 0.27, null], "900 K": [-0.2, -0.02, 0.22, null]}, "conductivity_mass_in_electron_masses": {"300 K": [0.18, 0.2, 0.32, null], "600 K": [0.21, 0.23, 0.35, null], "900 K": [0.27, 0.29, 0.4, null]}, "seebeck_mass_in_electron_masses": {"300 K": [0.17, 0.18, 0.37, null], "600 K": [0.19, 0.21, 0.39, null], "900 K": [0.26, 0.28, 0.45, null]}, "highest_power_factor_over_relaxation_time_1e10_W_per_m_K2_s": {"300 K": 3.6, "600 K": 14, "900 K": 28}, "doping_at_that_power_factor_per_cm3": {"300 K": 6e+20, "600 K": 7e+20, "900 K": 9e+20}, "seebeck_coefficient_at_that_power_factor_microvolt_per_K": {"300 K": -36, "600 K": -69, "900 K": -93}, "with_a_coefficient_of_at_least_100_microvolt_per_K": {"highest_power_factor_over_relaxation_time_1e10_W_per_m_K2_s": {"300 K": 1.6, "600 K": 8.2, "900 K": 27}, "doping_at_that_power_factor_per_cm3": {"300 K": 6e+18, "600 K": 1e+20, "900 K": 7e+20}, "seebeck_coefficient_at_that_power_factor_microvolt_per_K": {"300 K": -136, "600 K": -100, "900 K": -101}}, "gap_of_these_bands_eV": 1.08}, "ground_state": {"method": "r²SCAN", "program": "dft", "energy_above_hull_meV_per_atom": 49, "magnetic_order": "none"}, "notes_on_the_results": {"notes": ["The bands have a gap of 1.08 eV, against a gap of 1.12 eV without spin–orbit coupling.", "Within 0.3 eV of their bottom, the conduction bands have minima at Γ (one valley) and at the zone-boundary point k = (0, 1, 0) (one valley, 0.25 eV higher). Here k is in the reciprocal axes of the conventional cell. Valleys with a barrier of under 15 meV between them count as one.", "The undoped values hang on the gap, and the coefficient above all on the assumption that electrons and holes have the same relaxation time. At 600 and 900 K they hold only for a perfect crystal, since a real one's defects can outnumber so few carriers. At 600 K the coefficient can be tens of μV/K off, since the sums count no state over 18 kT from the Fermi level. At 300 K the gap is too wide for the sums to give them.", "A null Seebeck coefficient at one doping is where the Fermi level would lie over 0.5 eV beyond the gap, which wasn't calculated.", "The highest power factor is sought among the dopings of 10¹⁷ to 10²¹ per cm³ that give the coefficient the carriers' own sign, and leave the Fermi level within 0.5 eV of the gap. At 300, 600 and 900 K it is still rising at one of those limits. At 300, 600 and 900 K its coefficient is under 100 μV/K in size, so the carriers' own conduction of heat would leave a poor thermoelectric."]}, "run_times": {"this_property": ["r²SCAN+SOC single point with band energies, 4 runs (8 atoms, 60 k-points): from 14 s (bands at 14 k-points) to 45 s (bands at 181 k-points) on 16 vCPUs (AMD EPYC), summing to 1.8 min.", "BoltzTraP2, band interpolation and Boltzmann transport (8 atoms, 16 bands, 327 irreducible k-points): 26 s on 4 vCPUs (AMD EPYC).", "BoltzTraP2, band interpolation and search for valleys (8 atoms, 16 bands, 327 irreducible k-points): 19 s on 4 vCPUs (AMD EPYC).", "Together these used 32 vCPU-minutes."]}}